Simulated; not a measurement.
{"title": "Diffusion of Nb through ScAl, by Sc vacancies", "series": ["Guests in ScAl, on the Sc site", "Nb in intermetallic compounds, on a host atom's site"], "method": "Plane-wave PAW DFT in our DFT code, in a neutral periodic cell of the ideal crystal, of fixed size, at 0 K, with no zero-point energy or spin–orbit coupling. The learned potential PET-OMat-S 1.0 proposed starting structures, and gives none of the values. r²SCAN relaxed them with quicker settings: a 2×2×2 k-mesh, a smearing of 0.2 eV, coarser grids, larger cores for a host's late metals, and plane waves that fade out around 390 eV. r²SCAN's energies are single points at those structures, on a 5×5×5 mesh (interpolated from a coarser one) with that cutoff at 390 eV and a search for lower electronic and magnetic states, and are extrapolated from a smearing of 0.1 eV to none. PBEsol, RPBE and optB86b-vdW gave single points on the coarse mesh, with spin only where r²SCAN has moments and with those structures stretched to each one's own lattice, and take r²SCAN's correction for the mesh.", "search": "The potential found 8 forms and tried 58 paths between them. r²SCAN then made 9 relaxations, screened the saddles that could matter by single points, and made 4 climbing-image elastic bands, from bent starts. No saddle's vibrations were calculated. The search allows one vacancy, within 6.1 Å of the guest, and at most one host atom on a wrong site, so it leaves out clusters of vacancies. This is diffusion through the perfect lattice, while in a real film grain boundaries are often much faster.", "definitions": "The migration barrier is the highest saddle of the lowest path found on which the guest can travel without end, over the defect's lowest form. The pair has to travel as a whole, so the vacancy must also get round the guest, or leave it and come back. A binding energy is positive where the two attract. The activation energies are the highest saddle over the lone guest on its site, with and without the cost of making the vacancy, and hold at low temperature while few guests are paired. But where a vacancy costs less than the binding energy, most guests on these sites are paired in equilibrium, so the one with equilibrium vacancies counts from the pair, and equals the migration barrier. Clusters aren't allowed for. A guest that prefers another sort of site has to pay that difference too. A removed host atom goes to a reservoir at either of two limits. Each is where the host meets that pure element (hexagonal close-packed Sc; face-centred cubic Al) or, if that comes first, where the other element's vacancies cost nothing. Each method has its own limits, which are named as in r²SCAN. These are outer bounds, which ignore antisites, the host's other compounds and any that the guest would form. A relaxation volume is by how much the defect would swell a free crystal, and directions are on the conventional cell's three axes.", "known_errors": "Against measurements, the main method's activation energies with equilibrium vacancies, taken at a pure element's chemical potential or midway between the two and not at these records' narrower limits, were 51% off on average (2.25 eV, and at worst 101% too high, for Mo in MoSi₂) for 10 cases in TiC, ZrC, NbC, NiAl, MoSi₂, TiSi₂, CoSi₂ and TiN, and 9 were too high. That misses our mark for the values. The other functionals erred alike. The cell's size and the search's limits explain a part. The rest, which wasn't tested, is probably that real samples are off stoichiometry, and diffuse by clusters of defects or along boundaries. So diffusion in a real film may be many decades faster. The barrier wasn't checked apart from the other terms. In tests, a final mesh 1.6 times as dense moved 9 barriers by 0.01 eV on average (0.4% of their size, and 0.03 eV at most), and 21 vacancies' formation energies by 0.03 eV on average (1.4% of their size, and 0.13 eV at most). Cells of twice the size moved 14 barriers by 0.09 eV on average (3.0% of their size, and 0.39 eV at most), and 12 vacancies' formation energies by 0.07 eV on average (2.3% of their size, and 0.29 eV at most). VASP in our DFT code's place moved 7 barriers by 0.01 eV on average (0.3% of their size, and 0.02 eV at most), and 4 vacancies' formation energies by 0.01 eV on average (0.3% of their size, and 0.02 eV at most). The search can miss a lower path or form. Of 53 routes that a test searched again, twice as hard and with other potentials, 4 ended with a saddle or a resting form over 0.1 eV lower, and 2 with one that much higher, by up to 23% of the barrier. Binding energies are less sure in proportion. The denser mesh moved 7 of them by 0.03 eV on average (9% of their size, and 0.06 eV at most), and the larger cells moved 10 by 0.04 eV (10%, and 0.14 eV at most).", "doubts": ["Some of these results are doubtful; see the notes after them."], "host": {"name": "ScAl", "structure": "CsCl type", "space_group": "Pm-3m (221)", "r²SCAN lattice constants, Å": [3.371, 3.371, 3.371], "r²SCAN bulk modulus, GPa": 81, "supercell": "108 sites, at least 14.3 Å from their images", "formation energy, eV per atom": {"r²SCAN": -0.49, "PBEsol": -0.47, "RPBE": -0.43, "optB86b-vdW": -0.48}, "r²SCAN mean Bader charges, e": {"Sc": 1.28, "Al": -1.28}, "r²SCAN chemical potentials, in eV from the pure elements'": {"Sc-rich": {"Sc": 0.0, "Al": -0.98}, "Al-rich": {"Sc": -0.98, "Al": 0.0}}}, "values": {"migration barrier, eV": {"r²SCAN": 1.68, "PBEsol": 1.84, "RPBE": 1.47, "optB86b-vdW": 1.66}, "vacancy's formation energy, eV": {"against pure Sc": {"r²SCAN": 1.25, "PBEsol": 1.28, "RPBE": 1.04, "optB86b-vdW": 1.15}, "Sc-rich": {"r²SCAN": 1.25, "PBEsol": 1.28, "RPBE": 1.04, "optB86b-vdW": 1.15}, "Al-rich": {"r²SCAN": 0.26, "PBEsol": 0.35, "RPBE": 0.17, "optB86b-vdW": 0.2}}, "activation energy with equilibrium vacancies, eV": {"Sc-rich": {"r²SCAN": 2.75, "PBEsol": 2.96, "RPBE": 2.34, "optB86b-vdW": 2.65}, "Al-rich": {"r²SCAN": 1.77, "PBEsol": 2.03, "RPBE": 1.47, "optB86b-vdW": 1.7}}, "binding energy of the lowest pair, eV": {"r²SCAN": 0.17, "PBEsol": 0.16, "RPBE": 0.17, "optB86b-vdW": 0.16}, "activation energy at a fixed concentration of vacancies, eV": {"r²SCAN": 1.5, "PBEsol": 1.68, "RPBE": 1.3, "optB86b-vdW": 1.5}, "r²SCAN binding energy of a pair 5.84 Å apart, partly with the quicker settings, eV": -0.04, "the path's highest hop that moves the guest": {"in which": "the guest moves 3.54 Å", "its top over the lowest pair, eV": {"r²SCAN": 1.68, "PBEsol": 1.84, "RPBE": 1.47, "optB86b-vdW": 1.66}}, "directions": "That barrier is for travel in all three dimensions.", "agreement": "r²SCAN, PBEsol, RPBE and optB86b-vdW put the migration barrier from 1.47 to 1.84 eV, a spread of 22% of r²SCAN's value."}, "rates": {"about": "Each is log₁₀ of a rate in s⁻¹, as ν exp(−E/kT) with that functional's energy. ν is 2.6 THz, the frequency in a sine-shaped well of the limiting hop's r²SCAN height, length and mass. That leaves out the entropy and the number of equivalent hops, which can add two or more decades, and an error of 0.1 eV is 0.75 decades at 400 °C.", "one pair's passages over the highest saddle": {"100 °C": {"r²SCAN": -10.2, "PBEsol": -12.5, "RPBE": -7.5, "optB86b-vdW": -10.0}, "400 °C": {"r²SCAN": -0.1, "PBEsol": -1.4, "RPBE": 1.4, "optB86b-vdW": -0.0}, "800 °C": {"r²SCAN": 4.5, "PBEsol": 3.8, "RPBE": 5.5, "optB86b-vdW": 4.6}}}, "the lowest form, in r²SCAN": {"form": "The guest is on a site of Sc, 0.09 Å from its centre. Empty site: Sc (3.5 Å from the guest).", "guest's nearest atoms' distances, Å": {"Al": [2.83, 2.83, 2.83, 2.83, 2.84, 2.84, 2.84, 2.84], "Sc": [3.26, 3.26, 3.27, 3.27, 3.34]}, "guest's Bader charge, e": -0.26, "guest's Bader volume, Å³": 22.1, "guest's moment, μB": 0.0, "relaxation volume, Å³": -17.0, "atoms around the guest (x y z from it, Å)": "Al -1.63 -1.65 -1.61; Al -1.63 1.65 -1.61; Al 1.64 1.65 -1.61; Al 1.64 -1.65 -1.61; Al -1.44 1.44 1.98; Al -1.44 -1.44 1.98; Al 1.44 -1.44 1.98; Al 1.44 1.44 1.98; Sc -3.25 0.00 0.16; Sc 3.26 0.00 0.16; Sc 0.00 -3.27 0.17; Sc 0.00 3.27 0.17; Sc 0.00 0.00 -3.34"}, "the highest saddle, in r²SCAN": {"on a hop in which": "the guest moves 3.54 Å", "guest's nearest atoms' distances, Å": {"Al": [2.63, 2.63, 2.63, 2.63]}, "guest's Bader charge, e": -0.52, "guest's Bader volume, Å³": 25.0, "guest's moment, μB": 0.41, "relaxation volume, Å³": -6.7, "atoms around the guest (x y z from it, Å)": "Al 1.86 1.86 0.00; Al -1.86 -1.86 0.00; Al 1.86 -1.86 0.00; Al -1.86 1.86 0.00; Al -1.36 -1.36 2.83; Al -1.36 -1.36 -2.83; Al 1.36 1.36 -2.83; Al 1.36 1.36 2.83; Al -1.36 1.36 2.83; Al -1.36 1.36 -2.83; Al 1.36 -1.36 -2.83; Al 1.36 -1.36 2.83"}, "path": {"about": "Energies here are r²SCAN's with the quicker settings, over form A, which is the lowest with the final ones. These hops can be repeated without end, and each round advances the guest by 2.38 Å along [1 0 -1] on average.", "forms": {"A": {"energy, eV": 0.0, "form": "The guest is on a site of Sc, 0.09 Å from its centre. Empty site: Sc (3.5 Å from the guest)."}, "B": {"energy, eV": 0.13, "form": "The guest is on a site of Sc, 0.15 Å from its centre. Empty site: Sc (4.6 Å from the guest)."}}, "hops": [{"from": "A", "to": "B", "in which": "an atom of Sc moves 3.63 Å", "top, eV": 1.4}, {"from": "B", "to": "A", "in which": "an atom of Sc moves 3.63 Å", "top, eV": 1.4}, {"from": "A", "to": "A", "in which": "the guest moves 3.54 Å", "top, eV": 1.6}]}, "notes_on_the_results": {"doubts": ["With the highest saddle the whole cell distorts (its far half by 0.20 Å), so that energy may depend much on the cell's size."]}, "run_times": ["r²SCAN relaxation of the perfect supercell, in our DFT code (108 atoms): 83 s on 16 vCPUs (AMD EPYC).", "r²SCAN single points at the full cutoff, on the fine mesh with a search for lower electronic states, and on the coarse mesh, in our DFT code, 6 runs (107 to 108 atoms): 26 to 32 s each on one H100.", "single points in PBEsol, RPBE, optB86b-vdW, in our DFT code, 4 runs (107 to 108 atoms): 11 to 42 s each on one H100.", "relaxations of a reference crystal or molecule in each functional, in our DFT code, 8 runs (1 to 2 atoms): 5 to 22 s each on 8 vCPUs (AMD EPYC, Intel Xeon).", "a search for forms and paths with the learned potential PET-OMat-S 1.0, which only proposes structures (107 atoms): 577 s on 8 vCPUs (AMD EPYC).", "a stretch of the search for the lowest path, which is many r²SCAN relaxations and elastic bands, in our DFT code (107 atoms): 368 s on one H100.", "a search for single sites' forms with the learned potential PET-OMat-S 1.0, which only proposes structures, 2 runs (107 to 108 atoms): 35 to 115 s each on 4 vCPUs (AMD EPYC, Intel Xeon).", "r²SCAN relaxations of one site, in our DFT code, 2 runs (107 to 108 atoms): 159 to 198 s each on 8 vCPUs (AMD EPYC, AMD EPYC 9755)."]}